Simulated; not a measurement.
{"formula": "GdTaO4", "space_group": "P2/c", "property": "core-level binding energy in X-ray photoemission", "of": {"line": "Ta 4f7/2"}, "method": {"name": "HSE06 without the valence electrons' spin–orbit coupling, with a core electron taken out of one atom in a supercell of 48 atoms, and the valence electrons relaxed (ΔSCF)", "program": "dft", "known_error": "In our tests without moments, this calculation in HSE06 put 15 measured lines of elements past Ti too low by 0.4 to 2.8 eV, so only differences between one element's crystals should be set against measurements."}, "notes": ["The spins were started in the crystal's antiferromagnetic order.", "The hole leaves the supercell charged. The DFT code adds 0.50 eV for its periodic images, with the electrons' permittivity of 4.7 to 5.2 that it gives in PBEsol.", "Counted from the valence band's top, an energy tells as much of that top as of the atom's charge, and a spectrum that is counted from the Fermi level would lie higher.", "By the DFT code's own estimate, its PAW data for the atom with the hole could move these energies by up to 0.25 eV.", "The energies are the calculation's own, with no measured line to set their scale. In the supercell, the DFT code's search for a lower state of the electrons was off. Satellites, vibrations and surfaces are left out.", "The remaining notes are on the crystal's structure and ground state.", "In a wide-gap oxide of Ti, V, Nb, Ta, Mo or W, the gap in r²SCAN is typically 0 to 15% below the measured edge of absorption, by our tests.", "r²SCAN can choose the wrong magnetic order, or give one to a crystal that really has none."], "values": {"binding_energy_from_the_valence_band_top_eV": 22.5, "counted_from": "the valence band's top"}, "structure": {"cell": {"a": 5.167, "b": 5.515, "c": 5.356, "beta": 96.67}, "sites": [["Gd", "2e", 0, 0.2342, 0.25], ["Ta", "2f", 0.5, 0.6913, 0.25], ["O", "4g", 0.2535, 0.0877, 0.604], ["O", "4g", 0.2713, 0.437, 0.9921]], "relaxed_in": "r²SCAN", "starting_structure": "a calculated one from the Materials Project"}, "ground_state": {"method": "r²SCAN", "program": "dft", "energy_above_hull_meV_per_atom": 0, "magnetic_order": "antiferromagnetic"}, "notes_on_the_results": {"notes": ["The same calculation in plain r²SCAN gives 23.65 eV. Part of that difference is the core's own, and alike in all of the element's crystals."]}, "run_times": {"this_property": ["HSE06 single point (12 atoms, 32 k-points, spin-polarised): 36 s on 16 vCPUs (AMD EPYC).", "PBEsol DFPT permittivity and Born charges with their ground state (12 atoms, 60 k-points, 96-point k-mesh for the field's response in a reduced basis, 192-point k-mesh for the sum of the electric susceptibility, spin-polarised): 73 s on 16 vCPUs (AMD EPYC).", "pydefect, image-charge correction: 1 s on 4 vCPUs (Intel Xeon).", "HSE06 ΔSCF core-level binding energy from a ground state and a core-hole run (48 atoms, 2×2×2 k-mesh, spin-polarised): 15 min on 16 vCPUs (AMD EPYC).", "r²SCAN single point (12 atoms, 32 k-points, spin-polarised): 12 s on 4 vCPUs (AMD EPYC).", "r²SCAN ΔSCF core-level binding energy from a ground state and a core-hole run (48 atoms, 2×2×2 k-mesh, spin-polarised): 50 s on 16 vCPUs (AMD EPYC).", "Together these used 4.8 vCPU-hours."]}}